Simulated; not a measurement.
{"formula": "LaCuOSe", "space_group": "P4/nmm", "property": "point defect", "of": {"defect": "Tb on La's site"}, "method": {"name": "HSE06 supercell at one k-point, with the atoms held where r²SCAN left them after a search in PBEsol, and corrected for its size, with the 4f electrons of Tb held in the core, as many as Tb³⁺ has", "program": "VASP 6.6.1, with our DFT code for the band gap and the permittivities, and pydefect 0.10.1 for the correction", "known_error": "This sort of defect wasn't checked systematically, but donors' levels deeper than 0.1 eV were 0.3 eV from measured ones on average, and anion vacancies' 0.5 eV; any level at which the 4f shell of Tb gains or loses an electron is missing, and so is any charge that needs one."}, "notes": ["Charges from +2 to −2 were calculated, in a supercell of 64 atoms whose images lie 11.5 Å apart. There, at one mean-value k-point, away from Γ, VASP relaxed 13 defect structures with PBEsol, and then, with r²SCAN, the best at each charge that the defect held. A relaxation stops, often at its first step in the second functional, once it is predicted to gain under 4 meV more in the first or 8 meV in the second, and that gain is counted. One that runs out of steps may have up to 50 meV left. The size correction (after Kumagai and Oba) uses a static permittivity of 17 to 21 by axis.", "VASP then ran HSE06 on one of the defect's structures and on the perfect cell, with the atoms held. Those are the states that were stable in r²SCAN or might become so, and the hybrid hasn't tested any other charge. The valence-band top is the perfect cell's highest level, moved by r²SCAN's step from its k-point to the true top, and the gap of 2.7 eV is HSE06's by our DFT code.", "An electron that might trap itself beside it wasn't sought. Only the nearest neighbours are listed, so longer bonds may be left out.", "The remaining notes are on the crystal's structure and ground state.", "r²SCAN puts Cu's and Ag's filled d levels too high, so such a compound's gap is typically 0.6 to 1.1 eV too narrow, and can close."], "caution": "Some of these results are doubtful; see the notes after them.", "structure": {"origin_choice": 2, "cell": {"a": 4.057, "c": 8.815}, "sites": [["La", "2c", 0.25, 0.25, 0.3596], ["Cu", "2a", 0.75, 0.25, 0], ["O", "2b", 0.75, 0.25, 0.5], ["Se", "2c", 0.25, 0.25, 0.8331]], "relaxed_in": "r²SCAN", "starting_structure": "a measured one from the Crystallography Open Database"}, "values": {"host_band_gap_eV": 2.71, "stable_charges": [0], "transition_levels": []}, "ground_state": {"method": "r²SCAN", "program": "our DFT code", "energy_above_hull_meV_per_atom": 0, "magnetic_order": "none"}, "notes_on_the_results": {"notes": ["The defect is neutral at every Fermi level, with no level found in the gap. No positive state was found to be stable in the gap. No negative state was found to be stable in the gap.", "Counting from the valence-band top, the study from r²SCAN's energies, in the same gap, has no level in the gap.", "At a charge of 0, it has 4 O at 2.24 Å and 4 Se at 3.39 Å, where La had 4 O at 2.38 Å and 4 Se at 3.33 Å.", "The 4f electrons of Tb are held in the core, so any band edge, level or trapping that they would bring is left out. Much of the conduction-band bottom lies on La, whose 4f levels r²SCAN misplaces, so the defect's levels are less sure than usual.", "HSE06 often makes so wide a gap too narrow, by a few tenths of an eV or, in the widest, by over 2 eV, so levels may lie further from one edge or both than is given, and one just inside the true gap may be missed."]}, "run_times": {"this_property": ["Our DFT code, r²SCAN single point (8 atoms, 64 k-points): 8 s on 4 vCPUs (AMD EPYC).", "Our DFT code, HSE06 single point with band energies (8 atoms, 64 k-points, bands at 2 k-points): 39 s on 16 vCPUs (AMD EPYC).", "Our DFT code, r²SCAN single point with band energies (8 atoms, 128 k-points, bands at 4 k-points): 8 s on 4 vCPUs (AMD EPYC).", "Our DFT code, r²SCAN DFPT Γ-point phonons, permittivity and Born charges with their ground state (8 atoms, 100 k-points, further k-points of its own for the field's response): 32 s on 16 vCPUs (AMD EPYC).", "pydefect, finite-size charge corrections, 12 runs: 2 to 4 s each on 4 vCPUs (AMD EPYC), summing to 27 s.", "Its runs, timed or not, include those on the perfect crystal, and the semilocal search for the defect's structures."]}}